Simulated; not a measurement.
{"formula": "Er2CoAl3", "space_group": "P6_3/mmc", "property": "magnetic moments under pressure", "method": {"name": "r²SCAN, from cells of slightly less and more volume with the shape and atoms relaxed, at 0 K", "program": "our DFT code", "known_error": "In our tests of r²SCAN on three strongly magnetic metals, the net moment's fall with pressure was within 12% of the measured one in two of them, but three times too small in YFe₂, and in 29 crystals whose d ln m/d ln V was 1 or more, another meta-GGA found no magnetic order in half, and typically differed by a factor of two in the rest; none of those tests used our PAW files with 4f in the core."}, "notes": ["The remaining notes are on the crystal's structure and ground state.", "Er is calculated as trivalent, with its 4f electrons held in the core, so their moment and levels are left out. Its PAW file is pslibrary's, regenerated with an added f projector that was set by agreement with VASP.", "r²SCAN can give a metal moments that are too large, or that the real one lacks, and can choose the wrong order."], "caution": "The crystal's structure or ground state is in some doubt; see the notes after the results.", "values": {"log_moment_slope_with_log_volume": 2.77, "hydrostatic_bulk_modulus_GPa": 91.9}, "structure": {"cell": {"a": 5.429, "c": 8.592}, "sites": [["Er", "4f", "1/3", "2/3", 0.0582], ["Co", "2a", 0, 0, 0], ["Al", "6h", 0.8364, 0.6728, 0.25]], "relaxed_in": "r²SCAN", "starting_structure": "a calculated one from the Materials Project"}, "ground_state": {"method": "r²SCAN", "program": "our DFT code", "energy_above_hull_meV_per_atom": 0, "magnetic_order_without_4f_moments": "antiferromagnetic"}, "notes_on_the_results": {"notes": ["With 2% less and more volume (steps of 0.02 in ln V), and the shape and atoms relaxed, in the same magnetic order, the pressure changes by +1.91 and −1.77 GPa, which is a bulk modulus of 91.9 GPa. Each 1% of volume changes a by 0.32% and c by 0.35%.", "The integral of the spin density's size, which is 0.30 μB per atom, changes by −5.79% when squeezed and by +5.29% when stretched, so d ln m/d ln V is 2.77.", "The remaining notes are on the crystal's structure and ground state.", "Learned potentials relaxed some other structures of this formula and put them higher, and DFT didn't calculate them, so one may still be lower.", "A non-collinear magnetic order, of which none was calculated, is likely to be lower.", "In its magnetic order, a distortion strains the crystal by up to 0.3%, which is averaged out in the structure that is given."]}, "run_times": {"this_property": ["Our DFT code, r²SCAN relaxation in a fixed cell, 6 runs (24 atoms, 224 k-points, spin-polarised): from 48 s (2 steps) to 85 s (3 steps) on 16 vCPUs (AMD EPYC), summing to 6.1 min."]}}